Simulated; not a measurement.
{"step": "Mo(CO)6* → Mo(CO)5* + CO*", "covered_by": "CH3*, 8 in the cell, or 4.8 a nm²", "face": "tetragonal MoSi₂(112)", "about": "Part of a network of reactions for the thermal atomic layer deposition of MoSi2 on itself. The slab was cut from the crystal at rev-vdW-DF2's lattice (a = 3.215, c = 7.867 Å), and is 8.3 Å thick, with its lowest 57% of atoms held and Si outermost. In rev-vdW-DF2 it had the lowest surface energy of 19 endings of 9 low-index faces that aren't polar, each in its smallest cell, at chemical potentials midway between those of the film's equilibria with its two neighbouring solids. In rev-vdW-DF2's tests of this slab with Cl, CO and an adatom, a finer k-mesh than the energies' moved an energy of adsorption by up to 0.02 eV (1.8%), a wider cell (where the site was the same) by 0.03 eV (2.3%), and more held layers by 0.09 eV (7.4%), where the percentages are of those energies' mean size. Its outer atoms shift off their symmetric places, in patterns that lie within 0.02 eV a cell of one another. The film is taken to be this form of the crystal, though it may grow in another, or be amorphous.", "method": "Plane-wave PAW DFT in our DFT code. rev-vdW-DF2 made the structures and vibrations, from starts that learned potentials proposed, and r²SCAN+rVV10, optB88-vdW and RPBE are single points on those structures. optB88-vdW is close kin to rev-vdW-DF2, so their agreement shows little. RPBE has no dispersion, so it binds large fragments too weakly, to the slab and to each other. A star marks what is adsorbed. Energies are electronic, with no zero-point energy unless they say so. PET-MAD ran with D3 dispersion. The slab is Mo32Si80, with its lowest 64 atoms held, in a cell of 1.65 nm² by 30 Å, with a dipole correction. Its k-mesh is 2×2 shifted for structures and 2×2 shifted for energies, which are extrapolated from a Gaussian smearing of 0.2 eV. Each energy had a search for lower electronic states. rev-vdW-DF2's also tested for a magnet, and the other methods have spin only where it found one. In a bond or a structure the slab's atoms are marked (s) and the layer's (l), and z is from the slab's highest atom under the layer alone. Atoms count as bonded within 1.22 times the sum of their covalent radii plus 0.1 Å, and hollows of different stacking aren't told apart. Wavenumbers are with the slab held still, so by the reduced mass the stretch of a bond to one of its atoms is too low, by up to about half where that atom is much the lighter. The layer is held still too, so the stretch of a heavy atom's bond to one of its light atoms can be several times too low. The layer's copies are spectators, and whatever the equation names is added to them. Every structure has that same count, which stay whole on the slab but are arranged anew, and its energy is taken against the layer alone, as its own search arranged it, which needn't be the lowest way. What is added can squeeze the spectators into the rest of a small cell, which can cost more than on a wide face at this coverage. Only a metal atom that is added, bare or in a complex, may bond to spectators, and not if one of its ligands is their like. Any other bond to one counts as another species, and so as another step. Whether such a layer would form, or last at a process's temperature, isn't tested here. Each reactant and product is at its lowest found, in a cell of its own with the whole layer. But Mo(CO)6* was sought by landing the free molecule, so a lower form may lie behind a barrier. A path may pass through such a form, and the values still count from the given one.", "the_layer_alone_in_rev-vdW-DF2": {"copies_by_their_bonds": {"C to 1 Si": 8}}, "search": "The learned potential PET-MAD began 18 scans and 40 guesses with the bonds half made, tried tops in 64 further arrangements of the spectators, and refined the lowest. DFT tried 2 of its lowest paths, and a lower one may exist. Moves between sites, of the spectators too, are taken to be faster than the step.", "known_errors": ["Against 15 barriers of small molecules on Ru, Rh, Ir and NiAl, derived from measurements (three are those of functionals that match molecular beams, one of them RPBE), the mean absolute error was 0.41 eV (46% of the mean size) in rev-vdW-DF2, 0.50 (55%) in r²SCAN+rVV10, 0.35 (39%) in optB88-vdW and 0.16 (18%) in RPBE. On average rev-vdW-DF2 put the 7 from the gas 0.56 eV (77%) too low, the 5 splittings on the surface 0.29 eV (31%) too low and the 3 recombinations 0.28 eV (22%) too high. In rev-vdW-DF2, 29 differences between them of over 0.2 eV (0.87 on average) were 58% off, and 86% had the right sign. So rev-vdW-DF2 missed our pass mark (0.2 eV and 25%, with differences under 50% off and 85% right in sign). RPBE met it. Trends between faces are barely tested. No measured case had a halogen, a precursor or a large ligand, or was on Mo or a silicide.", "In all 26 whole reactions that were checked against tabulated enthalpies (of metal halides, carbonyls and RuO₄), all four methods put the way from the gaseous precursor to the film too far uphill, by a mean 1.6 to 1.9 eV a molecule (47% to 57% of the mean size). Their spread doesn't show this error, and how it's shared among the steps is unknown.", "That check is of clean faces. Among spectators only two values were checked, water's binding among O on Ru and CO's barrier to burning among O on Rh (with 0.44 of a layer, against the measured 0.5), and the mean absolute error was 0.18 eV (20% of the mean size) in rev-vdW-DF2, 0.33 (37%) in r²SCAN+rVV10, 0.18 (21%) in optB88-vdW and 0.27 (30%) in RPBE. These are too few for a pass.", "A lower arrangement may exist. A fragment that is no step's reactant has seldom had such a start.", "Of 161 random states and tops on covered faces, a search twice as long from another seed found one lower by over 0.1 eV for 29 (18%), by 1.12 eV at most, and only a higher one for 25. It found one for 1 of the 2 that had none.", "In 14 random cases with no spin in the narrower cells, VASP's r²SCAN+rVV10 gave the saddles' heights over their two ends within 0.008 eV of this program's on average (1.0% of their mean size), and 0.04 eV at worst."], "outcome": "The top is a saddle that was converged on DFT's forces, with a negative curvature along its mode. DFT relaxations from its two sides gave the structures before and after it. Those could stop at 0.05 eV/Å, so either may be a shelf and no true minimum.", "top_above_the_reactants_eV": {"covered": {"rev-vdW-DF2": 2.82, "r²SCAN+rVV10": 3.01, "optB88-vdW": 2.58, "RPBE": 4.79, "range": "2.21 eV, 67% of their mean size (0.43 eV without RPBE)"}, "clean": {"rev-vdW-DF2": 0.68, "r²SCAN+rVV10": 0.76, "optB88-vdW": 0.71, "RPBE": 0.82}}, "top_above_the_free_molecule_eV": {"covered": {"rev-vdW-DF2": 2.5, "r²SCAN+rVV10": 2.61, "optB88-vdW": 2.1, "RPBE": 5.01, "range": "2.91 eV, 95% of their mean size (0.51 eV without RPBE)", "signs": "agree"}, "clean": {"rev-vdW-DF2": 0.14, "r²SCAN+rVV10": 0.14, "optB88-vdW": 0.07, "RPBE": 1.83}}, "rise_of_the_top_from_the_clean_face_eV": {"rev-vdW-DF2": 2.35, "r²SCAN+rVV10": 2.47, "optB88-vdW": 2.03, "RPBE": 3.17, "range": "1.14 eV, 46% of their mean size (0.44 eV without RPBE)", "signs": "agree"}, "rates": {"about": "By transition-state theory, at kT/h over the highest in free energy of the top and the two sides, with no tunnelling, diffusion or count of equivalent paths. Where two fragments meet, a constant is per site, and is to be multiplied by both coverages. The adsorbate's atoms vibrate harmonically on a rigid slab, with imaginary modes and those under 50 cm⁻¹ raised to that, which understates the entropy of what is loosely bound. They leave out the layer's own vibrations and the entropy of its arrangements. The products apart have no energy here, so no rise to them is counted.", "°C": [200, 300, 400], "forward": {"rev-vdW-DF2_zero_point_change_to_the_top_eV": -0.05, "rev-vdW-DF2_prefactor_over_the_top_at_300_°C_per_s": "5.5e+10", "log10_rate_constant_per_s": {"rev-vdW-DF2": [-18.8, -13.6, -10.0], "r²SCAN+rVV10": [-20.8, -15.3, -11.4], "optB88-vdW": [-16.2, -11.6, -8.3], "RPBE": [-39.8, -31.0, -24.8], "range": [23.6, 19.4, 16.5], "range_without_RPBE": [4.6, 3.7, 3.1]}}, "from_the_gas": {"about": "Of an ideal gas that is trapped at every collision, and then either leaves or takes this step, on 15 sites a nm². It assumes a free way to where the path begins, which may be a ready hole in the layer, so the real chance may be orders of magnitude lower.", "collisions_per_site_and_s_at_10_Pa": [5000.0, 4500.0, 4200.0], "log10_chance_per_collision_if_the_way_in_is_free": {"rev-vdW-DF2": [-32.5, -27.8, -24.4], "r²SCAN+rVV10": [-33.7, -28.8, -25.3], "optB88-vdW": [-28.3, -24.3, -21.4], "RPBE": [-59.3, -49.9, -43.2], "range": [31.0, 25.6, 21.8], "range_without_RPBE": [5.4, 4.5, 3.9]}}}, "in_rev-vdW-DF2": {"apart": {"Mo(CO)6*": "it lies clear of the slab"}, "along_the_path": {"before": {"eV_against_the_top_on_the_structures_mesh": -0.81, "parting_Mo1–C12_Å": 2.38, "bonded": "Mo to 1 Si; C to 2 Si; O to 1 Si"}, "top": {"eV_against_the_top_on_the_structures_mesh": 0.0, "parting_Mo1–C12_Å": 3.03, "bonded": "Mo to 1 Si; C to 2 Si; O to 1 Mo and 1 Si"}, "after": {"eV_against_the_top_on_the_structures_mesh": -0.5, "parting_Mo1–C12_Å": 3.86, "bonded": "Mo to 1 Si; C to 1 Mo and 3 Si; O to 1 Mo and 1 Si"}}, "at_the_top": {"bonds_to_the_slab_Å": {"Mo1–Si(s)": [2.61], "C12–Si(s)": [1.86, 1.92], "O13–Si(s)": [1.83], "O13–Mo(s)": [2.46]}, "own_bonds_Å": {"Mo1–C2": 2.0, "C2–O3": 1.16, "Mo1–C4": 2.06, "C4–O5": 1.16, "Mo1–C6": 2.04, "C6–O7": 1.16, "Mo1–C8": 2.05, "C8–O9": 1.15, "Mo1–C10": 2.05, "C10–O11": 1.15, "C12–O13": 1.39}, "bader_charge_e": -2.38, "bader_charges_e": {"Mo1": 1.25, "C2": 0.84, "O3": -1.11, "C4": 0.82, "O5": -1.13, "C6": 0.83, "O7": -1.13, "C8": 0.83, "O9": -1.12, "C10": 0.84, "O11": -1.13, "C12": -0.93, "O13": -1.26}, "work_function_eV": {"the_layer_alone": 4.2, "with_it": 4.74}, "wavenumbers_cm-1": "124i 37 38 47 56 69 72 77 82 90 92 101 110 125 295 340 344 367 376 395 401 409 412 433 442 470 481 499 505 570 576 595 679 935 1935 1941 1961 1968 2029", "to_the_nearest_spectators_Å": ["O9–H(l) 2.45", "O5–H(l) 2.50", "O11–H(l) 2.52"], "structure_Å": "Mo1 0.00 0.00 2.99; C2 -0.08 0.39 4.95; O3 -0.17 0.61 6.08; C4 2.06 -0.03 3.00; O5 3.21 -0.05 3.09; C6 -2.04 0.14 3.00; O7 -3.18 0.32 3.01; C8 0.01 -2.00 3.43; O9 0.04 -3.11 3.77; C10 -0.07 2.03 2.69; O11 -0.22 3.17 2.64; C12 1.07 -0.97 0.32; O13 1.65 -2.21 0.55; Si(s) -0.71 -0.45 0.52; Si(s) 2.05 0.48 -0.47; Mo(s) 0.96 -3.69 -1.29; Si(s) 3.20 -2.50 -0.38; H(l) -0.15 -5.19 2.48; H(l) 4.83 -1.79 2.30; H(l) 1.91 4.52 2.45"}}, "notes": ["Mo(CO)6* is bound differently on the clean face (Mo to 1 Si; C to 2 Si; O to 1 Si), so the two faces' values are of unlike states.", "In RPBE the reactant lies above the free molecule at this structure, so barriers and rates from that state mean little there."], "doubts": ["Some of these results are doubtful; see the notes after them."], "notes_on_the_results": {"doubts": ["In rev-vdW-DF2 1 of 4 starts of Mo(CO)6* on the clean face didn't stay as they were. The lowest of those became Mo(CO)5* + CO*, 0.20 eV below the given state, which may be short-lived.", "The top, with the layer, moves an atom of the slab by about 1.5 Å, so it doesn't simply lie on the face as that was cut."]}, "run_times": ["a search for a fragment's layers with the learned potential PET-MAD (208 atoms): 7,774 s on 16 vCPUs (AMD EPYC).", "anneals by molecular dynamics, and relaxations with a learned potential, and not DFT (144 atoms): 62 s on one shared H100.", "relaxations with a learned potential, and not DFT (144 atoms): 2 s on one shared H100.", "rev-vdW-DF2 relaxation of a slab in our DFT code, 3 runs (144 atoms): 224 to 1,293 s each on 16 vCPUs (Intel Xeon).", "rev-vdW-DF2 single point on a slab in our DFT code, with a search for lower electronic states, 4 runs (144 to 157 atoms): 99 to 810 s each on 16 vCPUs (AMD EPYC, Intel Xeon).", "a search for a fragment's poses with the learned potential PET-MAD (125 atoms): 2,367 s on 16 vCPUs (AMD EPYC).", "a search for a step's saddles with the learned potential PET-MAD, 2 runs (125 to 157 atoms): 2,183 to 3,838 s each on 16 vCPUs (AMD EPYC, Intel Xeon).", "a search for a fragment's poses among spectators with the learned potential PET-MAD (157 atoms): 2,132 s on 16 vCPUs (Intel Xeon).", "rev-vdW-DF2 search for a saddle and its ends in our DFT code, with the learned potential PET-MAD choosing the steps (157 atoms): 2,854 s on 16 vCPUs (Intel Xeon).", "r²SCAN+rVV10 single point on a slab in our DFT code, with a search for lower electronic states, 2 runs (144 to 157 atoms): 135 to 206 s each on 16 vCPUs (AMD EPYC).", "optB88-vdW single point on a slab in our DFT code, with a search for lower electronic states, 2 runs (144 to 157 atoms): 40 to 77 s each on 16 vCPUs (AMD EPYC, Intel Xeon).", "RPBE single point on a slab in our DFT code, with a search for lower electronic states, 2 runs (144 to 157 atoms): 35 to 80 s each on 16 vCPUs (AMD EPYC, Intel Xeon).", "rev-vdW-DF2 force constants of an adsorbate by finite differences in our DFT code, 3 runs (157 atoms): 891 to 2,253 s each on 16 vCPUs (AMD EPYC, Intel Xeon)."]}